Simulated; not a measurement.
{"formula": "TiPt9In2", "space_group": "P4/mmm", "property": "electric field gradients and quadrupole couplings", "method": {"name": "r²SCAN", "program": "dft", "known_error": "These runs use's own PAW data, which differ from the ground state's."}, "notes": ["The gradients are for atoms at rest. Vzz is the tensor's principal value of largest size. A coupling is the size of eQVzz/h, for the isotope's tabulated quadrupole moment Q (Stone, IAEA, INDC(NDS)-0833, 2021). A site's number counts its element's sites in the structure's order.", "Spin–orbit coupling is left out, which can move the gradients at and beside Pt and In. In our tests it moved some heavy elements' by next to nothing, and Bi's in Bi₂Se₃ by over half."], "caution": "Some of these results are doubtful; see the notes after them.", "values": {"sites": {"Ti": {"Vzz_1e21_V_per_m2": -0.26, "asymmetry": 0.0, "isotope": "49Ti", "quadrupole_coupling_size_MHz": 1.55, "highest_NQR_line_MHz": 0.333}, "Pt1": {"Vzz_1e21_V_per_m2": -8.2, "asymmetry": 0.0, "Vzz_axis": "along c"}, "Pt2": {"Vzz_1e21_V_per_m2": -12.6, "asymmetry": 0.16, "Vzz_axis": "at right angles to c"}, "Pt3": {"Vzz_1e21_V_per_m2": -9.64, "asymmetry": 0.0, "Vzz_axis": "along c"}, "Pt4": {"Vzz_1e21_V_per_m2": -9.49, "asymmetry": 0.09, "Vzz_axis": "at right angles to c"}, "In": {"Vzz_1e21_V_per_m2": 1.35, "asymmetry": 0.0, "isotope": "115In", "quadrupole_coupling_size_MHz": 25.3, "highest_NQR_line_MHz": 4.21}}}, "structure": {"cell": {"a": 3.982, "c": 11.945}, "sites": [["Ti", "1a", 0, 0, 0], ["Pt", "1c", 0.5, 0.5, 0], ["Pt", "2e", 0, 0.5, 0.5], ["Pt", "2h", 0.5, 0.5, 0.3291], ["Pt", "4i", 0, 0.5, 0.157], ["In", "2g", 0, 0, 0.3322]], "relaxed_in": "r²SCAN", "starting_structure": "a calculated one from the Alexandria database"}, "ground_state": {"method": "r²SCAN", "program": "dft", "energy_above_hull_meV_per_atom": 0, "magnetic_order": "none"}, "notes_on_the_results": {"notes": ["By Löwdin's projections in the DFT code, Pt2's d orbitals hold 9.03 electrons, and dxy + dx²−y² − (dxz + dyz)/2 − dz² is +0.05, with z along the axis of Vzz; Pt3's d orbitals hold 9.04 electrons, and dxy + dx²−y² − (dxz + dyz)/2 − dz² is +0.06, with z along the axis of Vzz; Pt4's d orbitals hold 8.98 electrons, and dxy + dx²−y² − (dxz + dyz)/2 − dz² is +0.04, with z along the axis of Vzz. These counts move charge from anions to cations, so they compare only between sites with like neighbours, and to about 0.03 electron. A positive imbalance makes Vzz more positive, but uneven p orbitals, which aren't counted, often outweigh it.", "The gradient at Pt1, Pt2, Pt3 and Pt4 is what is left of large parts that cancel.", "At Ti and In, a coarser mesh of k-points may change the gradient by up to a quarter, or by 0.04 × 10²¹ V/m² where it is small.", "We haven't compared a gradient at Pt1, Pt2, Pt3 and Pt4 with measurement, so the known error doesn't cover it."]}, "run_times": {"this_property": ["r²SCAN single point with electric field gradients (12 atoms, 972 k-points): 1.7 min on 4 vCPUs (Intel Xeon).", "r²SCAN single point with electric field gradients on a coarser k-mesh as a check (12 atoms, 486 k-points): 37 s on 4 vCPUs (Intel Xeon).", "r²SCAN single point (12 atoms, 486 k-points): 39 s on 4 vCPUs (AMD EPYC).", "Together these used 12 vCPU-minutes."]}}